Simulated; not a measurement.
{"formula": "HfSnMoO6", "space_group": "P4_2nm", "property": "piezoelectric response", "method": {"name": "r²SCAN, from the Berry phases and stresses of strained cells, the Born charges and the vibrations at Γ, at 0 K", "program": "dft", "known_error": "In our tests of r²SCAN on three crystals like wurtzite, d₃₃ was 2 to 20% from the measured one, and a soft crystal's coefficients, or those whose electrons' and atoms' parts largely cancel, can be much further off; none of those tests was on a magnet."}, "notes": ["The values leave out spin–orbit coupling.", "The remaining notes are on the crystal's structure and ground state.", "r²SCAN can choose the wrong magnetic order, or give one to a crystal that really has none."], "caution": "The crystal's structure or ground state is in some doubt; see the notes after the results.", "structure": {"cell": {"a": 4.765, "c": 9.585}, "sites": [["Hf", "2a", 0, 0, 0], ["Sn", "2a", 0, 0, 0.3367], ["Mo", "2a", 0, 0, 0.6702], ["O", "4c", 0.1929, 0.1929, 0.5058], ["O", "4c", 0.1963, 0.1963, 0.8353], ["O", "4c", 0.2019, 0.2019, 0.1706]], "relaxed_in": "r²SCAN", "starting_structure": "a calculated one from the Alexandria database"}, "values": {"largest_longitudinal_e_C_per_m2": null, "largest_longitudinal_d_pC_per_N": null, "largest_shear_d_pC_per_N": null, "size_of_hydrostatic_d_pC_per_N": null, "largest_longitudinal_g_mV_m_per_N": null, "largest_thickness_coupling_k2_percent": null, "largest_shear_thickness_coupling_k2_percent": null, "largest_clamped_film_e31f_C_per_m2": null, "largest_harvesting_figure_GPa": null, "e_C_per_m2": null, "d_pC_per_N": null}, "ground_state": {"method": "r²SCAN", "program": "dft", "energy_above_hull_meV_per_atom": 97, "magnetic_order": "antiferromagnetic"}, "notes_on_the_results": {"notes": ["No reliable coefficients were found. A vibration at Γ is imaginary, at 434i cm⁻¹, so in r²SCAN the crystal would distort, unless zero-point motion or heat holds it. The response to a strain is given only at a minimum. That vibration's kinetic energy is 94% O. Moving the atoms along the vibration at 434i cm⁻¹ would lower the space group to Cm or Pc, or further, depending on how its components are combined.", "The remaining notes are on the crystal's structure and ground state.", "Without a U, the gap in r²SCAN of a compound with moments on an open d shell can be several times too narrow."]}, "run_times": {"this_property": ["r²SCAN finite-difference Γ-point phonons with their ground state (36 atoms, 100 k-points, spin-polarised): 49 min on 16 vCPUs (Intel Xeon).", "r²SCAN single point with Berry-phase polarisation, 22 runs (36 atoms, 6×6×6 k-mesh, spin-polarised): 46 s to 12 min each on 16 vCPUs, summing to 1.9 h.", "HSE06 single point (36 atoms, 32 k-points, spin-polarised): 3.5 min on 16 vCPUs (Intel Xeon).", "HSE06 DFPT permittivity and Born charges with their ground state (36 atoms, 32 k-points, further k-points of its own for the field's response, spin-polarised): 27 min on 32 vCPUs (Intel Xeon).", "Together these used 58 vCPU-hours."]}}